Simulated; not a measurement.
{"series": "dissociative adsorption, as the face changes (reaction: SiCl₄(g) → SiCl₃* + Cl*; crystal: Ge; cover of the other sites: H)", "what_changes": "the face", "about": "These values are gathered from the members' own records, and the series may have further members that aren't given here. A pair of members is compared in the methods that have both. The methods disagree on it if two put it in opposite orders, each by more than any stated margin, and it's otherwise too close to tell if one is within that margin. Signs are counted likewise. A percentage is null where the mean size is within the margin. Agreement between methods doesn't show that they're right.", "quantities": [{"quantity": "the barrier from the lowest earlier minimum on the surface to the saddle, in eV", "methods_and_checks": ["Plane-wave PAW DFT on slabs in the DFT code, with no zero-point terms. A learned potential proposed the structures, r²SCAN+rVV10 converged them, and any other method is a single point on those. This sort of step missed our check against measurements. Against 3 measured activation energies of hydrides' and HCl's sticking on Si(001) and Ge(001), with zero-point terms added and the lowest of our mechanisms for each, r²SCAN+rVV10 was off by 0.33 eV on average (98% of their mean size), and too low in each. On the same structures the error was 0.26 eV (77%) in HSE06-D3(BJ), 0.21 eV (62%) in rev-vdW-DF2, 0.19 eV (57%) in RPBE. An apparent activation energy of sticking is only a rough measure of the saddle's energy from the gas. RPBE has no dispersion term, so can put a state that dispersion binds, as it does a large adsorbed molecule, far too high. The methods' agreement is therefore also counted without it. A value “on a cluster” is a hybrid's on the slab, corrected to the named method on a cluster that is cut from it, and so isn't independent of that hybrid's."], "members": [{"member": "(001)-2×1, at the two atoms of one dimer (bare Ge and bare Ge)", "r²SCAN+rVV10": 0.5, "HSE06-D3(BJ)": 0.5, "rev-vdW-DF2": 0.51, "RPBE": 0.57, "ωB97M-V on a cluster": 0.61}, {"member": "(110), at two bonded surface atoms (bare Ge and bare Ge)", "r²SCAN+rVV10": 0.6, "HSE06-D3(BJ)": 0.6, "rev-vdW-DF2": 0.64, "RPBE": 0.89, "ωB97M-V on a cluster": 0.67}], "agreement": {"margin": 0.03, "all methods but RPBE and ωB97M-V on a cluster": {"on_each_member's_sign": {"agree": 2, "disagree": 0}, "on_each_pair's_order": {"agree": 1, "disagree": 0}}, "all methods": {"on_each_member's_sign": {"agree": 2, "disagree": 0}, "on_each_pair's_order": {"agree": 1, "disagree": 0}}, "HSE06-D3(BJ) against r²SCAN+rVV10": {"on_each_member's_sign": {"agree": 2, "disagree": 0}, "on_each_pair's_order": {"agree": 1, "disagree": 0}, "mean_difference": 0.0, "mean_absolute_difference_as_percent_of_the_mean_size": 0.0, "mean_absolute_difference_in_changes_between_members_as_percent_of_their_mean_size": 0.0}, "rev-vdW-DF2 against r²SCAN+rVV10": {"on_each_member's_sign": {"agree": 2, "disagree": 0}, "on_each_pair's_order": {"agree": 1, "disagree": 0}, "mean_difference": 0.025, "mean_absolute_difference_as_percent_of_the_mean_size": 4.5, "mean_absolute_difference_in_changes_between_members_as_percent_of_their_mean_size": 30.0}, "RPBE against r²SCAN+rVV10": {"on_each_member's_sign": {"agree": 2, "disagree": 0}, "on_each_pair's_order": {"agree": 1, "disagree": 0}, "mean_difference": 0.18, "mean_absolute_difference_as_percent_of_the_mean_size": 32.7, "mean_absolute_difference_in_changes_between_members_as_percent_of_their_mean_size": 220.0}, "ωB97M-V on a cluster against r²SCAN+rVV10": {"on_each_member's_sign": {"agree": 2, "disagree": 0}, "on_each_pair's_order": {"agree": 1, "disagree": 0}, "mean_difference": 0.09, "mean_absolute_difference_as_percent_of_the_mean_size": 16.4, "mean_absolute_difference_in_changes_between_members_as_percent_of_their_mean_size": 40.0}}}, {"quantity": "the largest rise on the whole way from the reactants to the products, any desorption included, in eV", "methods_and_checks": ["Plane-wave PAW DFT on slabs in the DFT code, with no zero-point terms. A learned potential proposed the structures, r²SCAN+rVV10 converged them, and any other method is a single point on those. This sort of step missed our check against measurements. Against 3 measured activation energies of hydrides' and HCl's sticking on Si(001) and Ge(001), with zero-point terms added and the lowest of our mechanisms for each, r²SCAN+rVV10 was off by 0.33 eV on average (98% of their mean size), and too low in each. On the same structures the error was 0.26 eV (77%) in HSE06-D3(BJ), 0.21 eV (62%) in rev-vdW-DF2, 0.19 eV (57%) in RPBE. An apparent activation energy of sticking is only a rough measure of the saddle's energy from the gas. RPBE has no dispersion term, so can put a state that dispersion binds, as it does a large adsorbed molecule, far too high. The methods' agreement is therefore also counted without it. A value “on a cluster” is a hybrid's on the slab, corrected to the named method on a cluster that is cut from it, and so isn't independent of that hybrid's."], "members": [{"member": "(001)-2×1, at the two atoms of one dimer (bare Ge and bare Ge)", "r²SCAN+rVV10": 0.5, "HSE06-D3(BJ)": 0.5, "rev-vdW-DF2": 0.51, "RPBE": 0.86, "ωB97M-V on a cluster": 0.61}, {"member": "(110), at two bonded surface atoms (bare Ge and bare Ge)", "r²SCAN+rVV10": 0.6, "HSE06-D3(BJ)": 0.6, "rev-vdW-DF2": 0.64, "RPBE": 1.13, "ωB97M-V on a cluster": 0.67}], "agreement": {"margin": 0.03, "all methods but RPBE and ωB97M-V on a cluster": {"on_each_member's_sign": {"agree": 2, "disagree": 0}, "on_each_pair's_order": {"agree": 1, "disagree": 0}}, "all methods": {"on_each_member's_sign": {"agree": 2, "disagree": 0}, "on_each_pair's_order": {"agree": 1, "disagree": 0}}, "HSE06-D3(BJ) against r²SCAN+rVV10": {"on_each_member's_sign": {"agree": 2, "disagree": 0}, "on_each_pair's_order": {"agree": 1, "disagree": 0}, "mean_difference": 0.0, "mean_absolute_difference_as_percent_of_the_mean_size": 0.0, "mean_absolute_difference_in_changes_between_members_as_percent_of_their_mean_size": 0.0}, "rev-vdW-DF2 against r²SCAN+rVV10": {"on_each_member's_sign": {"agree": 2, "disagree": 0}, "on_each_pair's_order": {"agree": 1, "disagree": 0}, "mean_difference": 0.025, "mean_absolute_difference_as_percent_of_the_mean_size": 4.5, "mean_absolute_difference_in_changes_between_members_as_percent_of_their_mean_size": 30.0}, "RPBE against r²SCAN+rVV10": {"on_each_member's_sign": {"agree": 2, "disagree": 0}, "on_each_pair's_order": {"agree": 1, "disagree": 0}, "mean_difference": 0.445, "mean_absolute_difference_as_percent_of_the_mean_size": 80.9, "mean_absolute_difference_in_changes_between_members_as_percent_of_their_mean_size": 170.0}, "ωB97M-V on a cluster against r²SCAN+rVV10": {"on_each_member's_sign": {"agree": 2, "disagree": 0}, "on_each_pair's_order": {"agree": 1, "disagree": 0}, "mean_difference": 0.09, "mean_absolute_difference_as_percent_of_the_mean_size": 16.4, "mean_absolute_difference_in_changes_between_members_as_percent_of_their_mean_size": 40.0}}}, {"quantity": "the saddle's energy from the gas, in eV", "methods_and_checks": ["Plane-wave PAW DFT on slabs in the DFT code, with no zero-point terms. A learned potential proposed the structures, r²SCAN+rVV10 converged them, and any other method is a single point on those. This sort of step missed our check against measurements. Against 3 measured activation energies of hydrides' and HCl's sticking on Si(001) and Ge(001), with zero-point terms added and the lowest of our mechanisms for each, r²SCAN+rVV10 was off by 0.33 eV on average (98% of their mean size), and too low in each. On the same structures the error was 0.26 eV (77%) in HSE06-D3(BJ), 0.21 eV (62%) in rev-vdW-DF2, 0.19 eV (57%) in RPBE. An apparent activation energy of sticking is only a rough measure of the saddle's energy from the gas. RPBE has no dispersion term, so can put a state that dispersion binds, as it does a large adsorbed molecule, far too high. The methods' agreement is therefore also counted without it. A value “on a cluster” is a hybrid's on the slab, corrected to the named method on a cluster that is cut from it, and so isn't independent of that hybrid's."], "members": [{"member": "(001)-2×1, at the two atoms of one dimer (bare Ge and bare Ge)", "r²SCAN+rVV10": 0.07, "HSE06-D3(BJ)": -0.11, "rev-vdW-DF2": 0.11, "RPBE": 0.86, "ωB97M-V on a cluster": 0.02}, {"member": "(110), at two bonded surface atoms (bare Ge and bare Ge)", "r²SCAN+rVV10": 0.24, "HSE06-D3(BJ)": 0.06, "rev-vdW-DF2": 0.31, "RPBE": 1.13, "ωB97M-V on a cluster": 0.17}], "agreement": {"margin": 0.03, "all methods but RPBE and ωB97M-V on a cluster": {"on_each_member's_sign": {"agree": 1, "disagree": 1}, "on_each_pair's_order": {"agree": 1, "disagree": 0}}, "all methods": {"on_each_member's_sign": {"agree": 1, "disagree": 1}, "on_each_pair's_order": {"agree": 1, "disagree": 0}}, "HSE06-D3(BJ) against r²SCAN+rVV10": {"on_each_member's_sign": {"agree": 1, "disagree": 1}, "on_each_pair's_order": {"agree": 1, "disagree": 0}, "mean_difference": -0.18, "mean_absolute_difference_as_percent_of_the_mean_size": 116.1, "mean_absolute_difference_in_changes_between_members_as_percent_of_their_mean_size": 0.0}, "rev-vdW-DF2 against r²SCAN+rVV10": {"on_each_member's_sign": {"agree": 2, "disagree": 0}, "on_each_pair's_order": {"agree": 1, "disagree": 0}, "mean_difference": 0.055, "mean_absolute_difference_as_percent_of_the_mean_size": 35.5, "mean_absolute_difference_in_changes_between_members_as_percent_of_their_mean_size": 17.6}, "RPBE against r²SCAN+rVV10": {"on_each_member's_sign": {"agree": 2, "disagree": 0}, "on_each_pair's_order": {"agree": 1, "disagree": 0}, "mean_difference": 0.84, "mean_absolute_difference_as_percent_of_the_mean_size": 541.9, "mean_absolute_difference_in_changes_between_members_as_percent_of_their_mean_size": 58.8}, "ωB97M-V on a cluster against r²SCAN+rVV10": {"on_each_member's_sign": {"agree": 1, "disagree": 0, "too_close_to_tell": 1}, "on_each_pair's_order": {"agree": 1, "disagree": 0}, "mean_difference": -0.06, "mean_absolute_difference_as_percent_of_the_mean_size": 38.7, "mean_absolute_difference_in_changes_between_members_as_percent_of_their_mean_size": 11.8}}}, {"quantity": "the adsorption energy, in eV", "methods_and_checks": ["Plane-wave PAW DFT on slabs in the DFT code, with no zero-point terms. A learned potential proposed the structures, r²SCAN+rVV10 converged them, and any other method is a single point on those. This sort of step missed our check against measurements. Against 3 measured activation energies of hydrides' and HCl's sticking on Si(001) and Ge(001), with zero-point terms added and the lowest of our mechanisms for each, r²SCAN+rVV10 was off by 0.33 eV on average (98% of their mean size), and too low in each. On the same structures the error was 0.26 eV (77%) in HSE06-D3(BJ), 0.21 eV (62%) in rev-vdW-DF2, 0.19 eV (57%) in RPBE. An apparent activation energy of sticking is only a rough measure of the saddle's energy from the gas. RPBE has no dispersion term, so can put a state that dispersion binds, as it does a large adsorbed molecule, far too high. The methods' agreement is therefore also counted without it. A value “on a cluster” is a hybrid's on the slab, corrected to the named method on a cluster that is cut from it, and so isn't independent of that hybrid's."], "members": [{"member": "(001)-2×1, at the two atoms of one dimer (bare Ge and bare Ge)", "r²SCAN+rVV10": -0.43, "HSE06-D3(BJ)": -0.62, "rev-vdW-DF2": -0.4, "RPBE": 0.29, "ωB97M-V on a cluster": -0.59}, {"member": "(110), at two bonded surface atoms (bare Ge and bare Ge)", "r²SCAN+rVV10": -0.36, "HSE06-D3(BJ)": -0.53, "rev-vdW-DF2": -0.33, "RPBE": 0.24, "ωB97M-V on a cluster": -0.49}], "agreement": {"margin": 0.03, "all methods but RPBE and ωB97M-V on a cluster": {"on_each_member's_sign": {"agree": 2, "disagree": 0}, "on_each_pair's_order": {"agree": 1, "disagree": 0}}, "all methods": {"on_each_member's_sign": {"agree": 0, "disagree": 2}, "on_each_pair's_order": {"agree": 0, "disagree": 1}}, "HSE06-D3(BJ) against r²SCAN+rVV10": {"on_each_member's_sign": {"agree": 2, "disagree": 0}, "on_each_pair's_order": {"agree": 1, "disagree": 0}, "mean_difference": -0.18, "mean_absolute_difference_as_percent_of_the_mean_size": 45.6, "mean_absolute_difference_in_changes_between_members_as_percent_of_their_mean_size": 28.6}, "rev-vdW-DF2 against r²SCAN+rVV10": {"on_each_member's_sign": {"agree": 2, "disagree": 0}, "on_each_pair's_order": {"agree": 1, "disagree": 0}, "mean_difference": 0.03, "mean_absolute_difference_as_percent_of_the_mean_size": 7.6, "mean_absolute_difference_in_changes_between_members_as_percent_of_their_mean_size": 0.0}, "RPBE against r²SCAN+rVV10": {"on_each_member's_sign": {"agree": 0, "disagree": 2}, "on_each_pair's_order": {"agree": 0, "disagree": 1}, "mean_difference": 0.66, "mean_absolute_difference_as_percent_of_the_mean_size": 167.1, "mean_absolute_difference_in_changes_between_members_as_percent_of_their_mean_size": 171.4}, "ωB97M-V on a cluster against r²SCAN+rVV10": {"on_each_member's_sign": {"agree": 2, "disagree": 0}, "on_each_pair's_order": {"agree": 1, "disagree": 0}, "mean_difference": -0.145, "mean_absolute_difference_as_percent_of_the_mean_size": 36.7, "mean_absolute_difference_in_changes_between_members_as_percent_of_their_mean_size": 42.9}}}, {"quantity": "the reaction energy, in eV", "methods_and_checks": ["Plane-wave PAW DFT on slabs in the DFT code, with no zero-point terms. A learned potential proposed the structures, r²SCAN+rVV10 converged them, and any other method is a single point on those. This sort of step missed our check against measurements. Against 3 measured activation energies of hydrides' and HCl's sticking on Si(001) and Ge(001), with zero-point terms added and the lowest of our mechanisms for each, r²SCAN+rVV10 was off by 0.33 eV on average (98% of their mean size), and too low in each. On the same structures the error was 0.26 eV (77%) in HSE06-D3(BJ), 0.21 eV (62%) in rev-vdW-DF2, 0.19 eV (57%) in RPBE. An apparent activation energy of sticking is only a rough measure of the saddle's energy from the gas. RPBE has no dispersion term, so can put a state that dispersion binds, as it does a large adsorbed molecule, far too high. The methods' agreement is therefore also counted without it. A value “on a cluster” is a hybrid's on the slab, corrected to the named method on a cluster that is cut from it, and so isn't independent of that hybrid's."], "members": [{"member": "(001)-2×1, at the two atoms of one dimer (bare Ge and bare Ge)", "r²SCAN+rVV10": -1.79, "HSE06-D3(BJ)": -2.05, "rev-vdW-DF2": -1.49, "RPBE": -0.71, "ωB97M-V on a cluster": -1.94}, {"member": "(110), at two bonded surface atoms (bare Ge and bare Ge)", "r²SCAN+rVV10": -1.5, "HSE06-D3(BJ)": -1.76, "rev-vdW-DF2": -1.19, "RPBE": -0.26, "ωB97M-V on a cluster": -1.66}], "agreement": {"margin": 0.03, "all methods but RPBE and ωB97M-V on a cluster": {"on_each_member's_sign": {"agree": 2, "disagree": 0}, "on_each_pair's_order": {"agree": 1, "disagree": 0}}, "all methods": {"on_each_member's_sign": {"agree": 2, "disagree": 0}, "on_each_pair's_order": {"agree": 1, "disagree": 0}}, "HSE06-D3(BJ) against r²SCAN+rVV10": {"on_each_member's_sign": {"agree": 2, "disagree": 0}, "on_each_pair's_order": {"agree": 1, "disagree": 0}, "mean_difference": -0.26, "mean_absolute_difference_as_percent_of_the_mean_size": 15.8, "mean_absolute_difference_in_changes_between_members_as_percent_of_their_mean_size": 0.0}, "rev-vdW-DF2 against r²SCAN+rVV10": {"on_each_member's_sign": {"agree": 2, "disagree": 0}, "on_each_pair's_order": {"agree": 1, "disagree": 0}, "mean_difference": 0.305, "mean_absolute_difference_as_percent_of_the_mean_size": 18.5, "mean_absolute_difference_in_changes_between_members_as_percent_of_their_mean_size": 3.4}, "RPBE against r²SCAN+rVV10": {"on_each_member's_sign": {"agree": 2, "disagree": 0}, "on_each_pair's_order": {"agree": 1, "disagree": 0}, "mean_difference": 1.16, "mean_absolute_difference_as_percent_of_the_mean_size": 70.5, "mean_absolute_difference_in_changes_between_members_as_percent_of_their_mean_size": 55.2}, "ωB97M-V on a cluster against r²SCAN+rVV10": {"on_each_member's_sign": {"agree": 2, "disagree": 0}, "on_each_pair's_order": {"agree": 1, "disagree": 0}, "mean_difference": -0.155, "mean_absolute_difference_as_percent_of_the_mean_size": 9.4, "mean_absolute_difference_in_changes_between_members_as_percent_of_their_mean_size": 3.4}}}]}